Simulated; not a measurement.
{"formula": "Mo2Cr4Al3C3", "space_group": "C2/c", "property": "magnetic ground state among collinear orders", "method": {"name": "r²SCAN", "program": "dft", "known_error": "On metals of V to Ni other than oxides and halides in our tests, it told rightly whether a magnet has a net moment or is an antiferromagnet in 82 of 96, made strong magnets' net moments 14% too large on average, and gave moments to 13 of 22 that have no magnetic order. Its competing phases and elements may have used any of our builds. Put on one zero, their energies agreed within 0.13 meV per atom in nine of ten, but about one magnetic run in fifty ended in another state."}, "notes": ["The moments are spins alone, and a site's is that within a sphere whose radius is about 0.4 of its atom's shortest bond.", "A label such as Cr1 counts that element's sites, in the structure's order.", "r²SCAN puts the magnetic metals Cr, Fe and Co too low in energy beside many of their compounds, so one that has been made can seem unstable, most of all where that element is among its competing phases.", "Plain r²SCAN's moments in the antiferromagnetic metals that we tested were about right where the measured ones are large, but 1 to 2 μB too high where those are about 2 μB or less. Plain r²SCAN also gives moments, small or large, to many metals that have no magnetic order."], "caution": "Some of these results are doubtful; see the notes after them.", "structure": {"cell": {"a": 8.78, "b": 5.083, "c": 13.049, "beta": 102.96}, "sites": [["Mo", "8f", 0.0503, 0.0852, 0.9032], ["Cr", "8f", 0.1102, 0.41, 0.0831], ["Cr", "8f", 0.2221, 0.4142, 0.4169], ["Al", "4e", 0, 0.5359, 0.25], ["Al", "8f", 0.1885, 0.1033, 0.2502], ["C", "4c", 0.25, 0.25, 0], ["C", "8f", 0.0857, 0.2537, 0.5005]], "relaxed_in": "r²SCAN", "starting_structure": "a calculated one from the Open Quantum Materials Database"}, "values": {"magnetic_order": "antiferromagnetic", "kind_of_order_is_decided_in_this_method": true, "net_moment_μB_per_formula_unit": 0.0, "site_moments_μB": {"Mo": [0.08, -0.08], "Cr1": [1.34, -1.34], "Cr2": [1.26, -1.26], "Al1": [0.05, -0.05], "C2": [0.07, -0.07]}, "list_of_orders": [{"order": "the ground state's order (spins opposed in none of the Cr2–Cr2 pairs at 2.67 Å, all of the Cr1–Cr2 pairs at 2.67 Å and all of the Cr1–Cr1 pairs at 2.67 Å)", "energy_meV_per_magnetic_atom": -33}, {"order": "spins opposed in all of the Cr2–Cr2 pairs at 2.67 Å, none of the Cr1–Cr2 pairs at 2.67 Å and all of the Cr1–Cr1 pairs at 2.67 Å", "energy_meV_per_magnetic_atom": -18.7}, {"order": "spins opposed in none of the Cr2–Cr2 pairs at 2.67 Å, all of the Cr1–Cr2 pairs at 2.67 Å and none of the Cr1–Cr1 pairs at 2.67 Å", "energy_meV_per_magnetic_atom": -16.2}, {"order": "parallel spins (0.8 μB on Cr)", "energy_meV_per_magnetic_atom": 0}]}, "ground_state": {"method": "r²SCAN", "program": "dft", "energy_above_hull_meV_per_atom": 29}, "notes_on_the_results": {"notes": ["By their coarse meshes of k-points, the list's energies can be several meV off.", "Spins are parallel out to 2.69 Å, and opposed in all of the Cr1–Cr1 pairs at 2.72 Å and in all of the Cr1–Cr2 pairs at 2.73 Å.", "This is the lowest state found from 58 collinear starts. The list's distances and energies, per Cr, are from rougher runs with fewer k-points, on the structure relaxed from parallel spins. With the two compared states relaxed and with the full k-points, this state lies 44 meV per Cr below parallel spins. The list leaves out further states, from −14.2 up."]}}